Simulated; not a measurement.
{"material": "amorphous Ge₇Se₈₆S₇", "family": "selector and phase-change alloys", "design": {"base": "Se", "second": "Ge", "second_percent": 7, "third": "S", "third_percent": 7, "fourth": null, "fourth_percent": 0}, "nominal_atomic_percent": {"Ge": 7.0, "S": 7.0, "Se": 86.0}, "method": "One cell of this glass, which learned potentials quenched from the melt and DFT then relaxed. One cell's values scatter about the glass's. The melts were cooled under a load, which was chosen to bring six trial glasses near their measured densities. So fast a quench leaves more disorder than a real glass has, and the composition may really crystallise or unmix. The cells were relaxed in r²SCAN+rVV10 at one k-point, without spin, first by VASP and then more tightly by our DFT code, which moved this cell's atoms by up to 2.07 Å. The density, the neighbours, the spectrum and HSE06's levels are our DFT code's, of the cells as it left them. The moduli, the formation energy and any dielectric constant are VASP's, of the cells as VASP had left them. A cell counts as relaxed if no force is over 0.15 eV/Å. A learned potential proposes how the ions follow a strain or a field, and directions in which it slides are pinned. That can leave one cell's modulus a fifth too high. The moduli are Voigt's averages, an upper bound. Neighbours are counted within 0.4 Å of the sum of their covalent radii but not across four-membered rings, and their means are over the atoms. The mean bond length averages each kind of bond's median. The formation energy is from the elements' crystals and molecules, whose runs had their own cutoff and k-meshes, with no correction. The electrons' responses are plain r²SCAN's. The spectrum is our DFT code's, of independent electrons on a 2×2×2 mesh, with the empty bands raised by HSE06's shift. Tauc's line is fitted where α is 100,000 to 400,000 per cm. The index is at 1550 nm, from that spectrum alone. The index leaves out the defects' absorption, below the Tauc gap or under 0.25 eV in r²SCAN. From that cut up to the foot of the range of Tauc's fit, or to 0.2 eV above the cut if that is higher, ε₂ is capped by a curve of Tauc's form, (1 − cut/E)², which is scaled to meet the spectrum there, so that ε₂ falls to zero with no step. That shape is a choice. The cut, and the share of ε₂ that the cap keeps, are the whole glass's. A nearly gapless cell's index can be a fifth from the others'. In plain r²SCAN this cell's gap is 0.85 eV at Γ, but 0.63 eV on the spectrum's mesh, so a gap at Γ overstates its band gap.", "check_against_measurements": {"summary": "Against measurements on chalcogenide films and glasses, this method's mean error, and its root-mean-square error in a change, were: density 3% low and 4% (32 cases, and 1 with no value); Young's modulus 14% low and 20% (32 cases); index 7% high and 11% (18 cases); dielectric constant κ 4% high and 24% (8 cases, and 2 with no value); Tauc gap 22% low and 29% (27 cases). Over amorphous materials of all sorts, they were 1% high and 2% for 50 bond lengths, and 1% high and 13% for 53 coordination numbers. Between like materials the Tauc gap did no better than predicting no change. There were too few cases to judge dielectric constant κ. No formation energy or thermal conductivity was compared. The check didn't have the cap on the spectrum, or our DFT code's relaxation, spectra and levels, so the errors with those are untested.", "properties": {"density": {"bar": "met", "least_change_taken_as_resolved": "10%"}, "Young's modulus": {"bar": "missed, with an error in a change of 20%, against a bar of 13% and 44% for predicting no change", "least_change_taken_as_resolved": "22%"}, "refractive index": {"bar": "missed, with an error in a change of 11%, against a bar of 3.5% and 22% for predicting no change", "least_change_taken_as_resolved": "13%"}, "mean bond length": {"bar": "missed, with an error in a change of 2.7% among films, against a bar of 2% and 22% for predicting no change", "least_change_taken_as_resolved": "4%"}, "mean coordination number": {"bar": "missed, with an error in a change of 13% (15% among films), against a bar of 10% and 69% for predicting no change", "least_change_taken_as_resolved": "17%"}}, "failed": {"Tauc gap, between like materials": "an error in a change of 29%, against a bar of 9% and 24% for predicting no change"}}, "atoms_in_the_cell": {"Ge": 7, "S": 7, "Se": 86}, "density_g_per_cm3": 4.113, "youngs_modulus_gpa": null, "mean_coordination": 2.18, "mean_bond_length_angstrom": 2.35, "formation_energy_ev_per_atom": 0.043, "static_dielectric_constant": 9.045, "refractive_index": 2.636, "tauc_gap_ev": 1.539, "bulk_modulus_gpa": null, "shear_modulus_gpa": null, "electronic_dielectric_constant": 7.054, "hse06_gap_between_levels_at_gamma_ev": 1.359, "failures": [], "structure_from_the_learned_potential": {"cubic_cell_side_angstrom": 14.605, "positions_angstrom": {"Ge": [[14.405, 2.32, 3.427], [13.525, 3.588, 8.886], [9.531, 8.673, 11.806], [0.912, 7.242, 1.032], [4.692, 14.312, 7.439], [11.581, 4.164, 3.575], [1.315, 1.547, 10.785]], "S": [[2.034, 2.202, 3.552], [9.425, 12.593, 1.229], [11.284, 10.069, 2.65], [4.198, 1.83, 8.149], [14.038, 6.059, 14.421], [9.745, 7.996, 13.974], [13.747, 11.656, 0.852]], "Se": [[3.242, 7.585, 10.762], [4.622, 9.015, 3.136], [10.254, 6.984, 10.24], [4.227, 10.909, 1.871], [12.531, 12.133, 2.451], [7.494, 5.38, 11.123], [4.016, 13.758, 5.24], [2.188, 11.611, 7.404], [8.054, 6.549, 7.122], [0.85, 9.449, 12.582], [7.068, 7.907, 8.727], [0.546, 2.051, 12.987], [0.533, 5.609, 12.573], [5.325, 5.119, 5.314], [14.342, 0.023, 9.868], [8.562, 3.551, 14.298], [7.26, 0.735, 9.568], [7.331, 11.784, 1.475], [7.732, 8.241, 0.2], [1.248, 0.233, 0.984], [6.044, 0.345, 13.267], [13.581, 12.684, 7.408], [8.195, 10.028, 8.457], [5.222, 4.752, 11.275], [10.556, 5.488, 1.844], [6.91, 6.815, 5.09], [13.924, 4.616, 3.435], [4.308, 6.445, 12.59], [14.175, 8.19, 2.726], [14.13, 12.983, 11.55], [6.278, 12.794, 12.231], [12.531, 7.129, 10.766], [1.245, 3.447, 9.362], [7.395, 9.396, 11.382], [6.651, 3.214, 5.144], [13.458, 1.197, 5.326], [9.603, 0.661, 13.274], [7.245, 3.299, 2.857], [3.526, 12.805, 8.903], [13.907, 9.187, 6.449], [11.995, 2.164, 7.708], [12.331, 3.615, 10.931], [2.308, 8.668, 14.332], [0.456, 6.793, 8.327], [7.051, 14.13, 7.569], [2.52, 5.952, 2.267], [5.586, 0.193, 1.932], [9.607, 13.081, 4.716], [1.989, 6.603, 6.461], [10.271, 14.211, 6.657], [5.293, 2.564, 1.848], [1.774, 11.308, 1.677], [10.858, 4.112, 0.02], [11.389, 10.262, 11.869], [1.992, 3.891, 13.196], [7.639, 11.83, 5.166], [7.207, 10.459, 14.084], [10.601, 2.572, 9.677], [6.111, 2.815, 8.439], [13.69, 1.023, 1.572], [3.452, 10.149, 6.057], [4.459, 7.132, 1.691], [1.668, 13.35, 2.779], [11.199, 1.9, 3.63], [1.004, 0.768, 6.474], [11.0, 7.413, 4.84], [12.31, 8.803, 1.326], [12.758, 13.738, 13.232], [2.285, 11.041, 11.844], [8.618, 9.933, 6.131], [10.625, 5.167, 5.511], [3.657, 1.074, 10.907], [11.695, 8.529, 6.788], [2.052, 2.713, 5.699], [9.499, 0.13, 1.06], [3.679, 8.042, 7.112], [8.061, 13.115, 10.805], [13.385, 5.452, 7.426], [3.998, 9.7, 10.602], [8.44, 3.419, 11.968], [6.065, 14.373, 4.148], [12.771, 9.406, 10.179], [11.334, 12.661, 8.071], [3.736, 0.549, 13.287], [13.651, 11.33, 5.495], [10.479, 13.365, 12.286]]}}, "structure_relaxed_by_dft": {"cubic_cell_side_angstrom": 14.483, "positions_angstrom": {"Ge": [[0.068, 2.542, 3.914], [13.603, 3.57, 9.158], [9.735, 8.398, 11.129], [1.148, 7.35, 0.631], [4.888, 0.091, 7.808], [11.78, 4.323, 3.034], [1.07, 1.111, 11.026]], "S": [[2.264, 2.429, 4.334], [9.292, 11.969, 0.882], [11.715, 10.532, 2.375], [5.126, 2.3, 8.312], [14.109, 6.323, 13.824], [10.134, 8.279, 13.322], [13.897, 12.466, 0.355]], "Se": [[3.683, 7.348, 10.336], [4.413, 8.829, 3.233], [10.435, 6.517, 9.885], [4.135, 10.869, 2.091], [12.79, 12.679, 2.15], [7.052, 4.418, 11.327], [4.58, 14.05, 5.509], [2.287, 12.371, 6.523], [8.108, 6.945, 7.357], [0.837, 9.07, 11.985], [7.409, 8.983, 8.434], [0.056, 1.641, 13.123], [0.875, 5.192, 12.377], [4.892, 6.002, 5.659], [13.778, 14.308, 10.037], [8.495, 3.234, 0.193], [7.998, 0.935, 9.504], [7.531, 10.748, 1.463], [8.279, 7.47, 14.219], [2.365, 0.673, 1.806], [4.845, 13.485, 14.482], [13.392, 12.376, 7.299], [9.342, 10.672, 7.812], [4.784, 4.529, 12.054], [11.067, 5.638, 1.139], [6.858, 7.254, 5.422], [14.019, 4.839, 3.624], [4.397, 6.735, 12.576], [14.372, 8.12, 2.47], [13.633, 12.44, 11.436], [4.835, 11.651, 13.067], [12.644, 7.108, 10.478], [1.398, 3.073, 9.671], [7.365, 8.55, 10.752], [5.763, 3.831, 5.227], [13.327, 1.363, 5.614], [9.23, 13.788, 12.252], [6.776, 4.047, 3.103], [2.997, 13.55, 8.866], [13.509, 9.068, 5.645], [11.792, 2.231, 8.324], [12.58, 3.976, 11.272], [2.211, 9.152, 13.978], [0.348, 6.846, 8.04], [7.039, 13.608, 8.311], [2.703, 5.871, 1.683], [6.484, 0.543, 2.561], [9.822, 13.391, 4.317], [1.731, 6.993, 6.053], [10.219, 14.426, 6.367], [5.436, 2.596, 1.883], [1.835, 11.479, 2.318], [10.73, 3.912, 14.12], [11.113, 10.321, 10.689], [1.591, 3.329, 13.637], [7.861, 12.174, 4.756], [6.9, 9.376, 14.124], [10.695, 2.702, 10.431], [7.284, 2.529, 7.929], [13.779, 1.471, 1.938], [3.67, 10.492, 6.091], [4.579, 7.258, 1.468], [1.95, 13.378, 3.58], [11.548, 1.977, 2.716], [0.743, 0.705, 6.894], [10.449, 7.216, 4.262], [12.675, 9.15, 1.099], [12.292, 12.965, 13.289], [1.918, 10.666, 10.777], [8.982, 10.251, 5.545], [10.264, 4.929, 4.775], [3.216, 0.232, 11.246], [11.466, 8.067, 6.234], [2.033, 2.629, 6.555], [8.66, 13.92, 0.083], [3.152, 8.513, 7.224], [5.873, 12.467, 11.091], [13.336, 5.155, 7.435], [4.102, 9.59, 10.297], [7.744, 2.578, 12.567], [6.629, 0.744, 4.849], [12.735, 9.177, 9.359], [11.098, 12.825, 7.887], [2.585, 14.272, 14.161], [13.145, 11.33, 5.211], [8.125, 11.893, 11.482]]}}, "structure_as_vasp_had_left_it": {"cubic_cell_side_angstrom": 14.504, "positions_angstrom": {"Ge": [[14.335, 2.408, 3.588], [13.338, 3.4, 8.925], [9.744, 8.419, 11.48], [1.144, 7.307, 1.108], [4.687, 0.014, 7.452], [11.48, 4.236, 3.425], [1.331, 1.44, 10.802]], "S": [[2.059, 2.403, 3.957], [9.434, 12.146, 0.645], [11.462, 10.342, 2.519], [4.376, 2.211, 8.108], [14.147, 6.219, 14.336], [10.076, 8.308, 13.709], [13.704, 12.155, 0.478]], "Se": [[3.533, 7.541, 10.67], [4.666, 9.072, 3.467], [10.331, 6.458, 10.255], [4.372, 10.993, 2.156], [12.628, 12.43, 2.278], [7.567, 5.258, 11.532], [3.962, 13.992, 5.272], [1.984, 11.869, 7.444], [7.821, 6.46, 7.687], [0.99, 9.297, 12.506], [7.092, 8.57, 8.687], [0.551, 1.914, 12.999], [0.81, 5.551, 12.587], [4.845, 5.299, 5.616], [14.263, 14.283, 10.024], [8.966, 3.09, 14.422], [7.298, 0.993, 9.511], [7.428, 11.227, 0.99], [8.176, 7.672, 0.101], [1.554, 0.435, 1.287], [5.992, 14.375, 13.179], [13.018, 12.462, 7.529], [8.743, 10.124, 7.811], [5.255, 4.698, 11.808], [10.712, 5.7, 1.642], [6.71, 6.714, 5.661], [13.817, 4.706, 3.596], [4.392, 6.616, 12.75], [14.311, 8.236, 2.807], [14.071, 12.65, 11.672], [6.203, 12.28, 12.062], [12.589, 6.833, 10.876], [1.183, 3.3, 9.345], [7.404, 8.955, 11.153], [5.766, 3.223, 4.975], [13.25, 1.099, 5.294], [9.783, 0.386, 12.644], [6.601, 3.502, 2.789], [3.392, 13.074, 8.908], [13.73, 9.185, 6.028], [11.768, 1.963, 7.824], [12.264, 3.334, 11.039], [2.494, 8.81, 14.339], [0.25, 6.659, 8.391], [7.026, 14.175, 7.542], [2.719, 5.995, 2.359], [5.537, 0.167, 1.902], [9.456, 12.989, 4.159], [1.646, 6.695, 6.41], [10.094, 14.245, 6.038], [4.992, 2.486, 1.469], [2.051, 11.389, 1.868], [11.055, 4.209, 14.415], [11.372, 10.147, 11.118], [2.006, 3.713, 13.392], [7.441, 11.921, 4.75], [6.856, 9.502, 13.913], [10.406, 2.378, 9.855], [6.409, 2.965, 8.598], [13.827, 1.192, 1.61], [3.075, 10.268, 6.124], [4.63, 7.28, 1.921], [1.698, 13.379, 3.06], [11.07, 2.002, 3.187], [0.757, 0.654, 6.575], [10.472, 7.387, 4.781], [12.521, 8.951, 1.344], [12.58, 13.42, 13.409], [2.246, 10.973, 11.639], [8.34, 9.861, 5.53], [10.293, 5.105, 5.319], [3.715, 1.182, 10.915], [11.617, 8.369, 6.614], [1.746, 2.73, 6.134], [9.23, 14.292, 0.474], [3.285, 8.15, 7.18], [7.847, 12.664, 10.458], [13.06, 5.299, 7.529], [4.134, 9.724, 10.526], [8.393, 3.164, 12.115], [6.013, 0.12, 4.151], [12.913, 8.875, 9.787], [10.665, 12.674, 7.683], [3.706, 0.208, 13.13], [13.382, 11.436, 5.459], [9.911, 12.794, 11.666]]}}, "notes_on_the_results": {"why_null": "Values of youngs_modulus_gpa, bulk_modulus_gpa and shear_modulus_gpa that aren't known to be sound are left out."}, "run_times": ["melt and quench on a learned NEP in LAMMPS, and an anneal on PET-MAD-S 1.6, 6 runs (100 atoms): 1,129 to 1,425 s each on 4 vCPUs (AMD EPYC).", "r²SCAN+rVV10 relaxation in our DFT code, 6 runs (100 atoms): 66 to 530 s each on 8 vCPUs (AMD EPYC, Intel Xeon).", "r²SCAN optical spectrum and HSE06 levels in our DFT code, 6 runs (100 atoms): 117 to 198 s each on 16 vCPUs (AMD EPYC, Intel Xeon)."]}